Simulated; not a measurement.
{"material": "amorphous Sr₀.₇La₀.₃O₀.₇N₀.₃ on monolayer WS₂", "family": "amorphous insulators on monolayer channels", "design": {"channel": "WS2", "host": "Sr", "guest": "La", "share": 0.3, "nitrogen": 0.3}, "what": "one periodic stack of partly crystallised Sr₀.₇La₀.₃O₀.₇N₀.₃ and monolayer WS₂, with two interfaces", "formula": "La16Sr38W12H8N18O39S24", "method": "A stack is periodic, with one perfect trigonal prismatic sheet of 12 formula units between the two faces of a film of the insulator. The film was melted and quenched alone by the learned potential PET-MAD, with every mass set to 25 u, and four hydrogens on each face, which extra anions balance (two H₂O in an oxide). Restraints kept it within 21 Å, the anions apart, and each hydrogen on an anion near its face. That potential, with D3's dispersion, laid the sheet on the film and set the stack's height. Then r²SCAN+rVV10 relaxed its atoms for up to about eight steps at Γ, and r²SCAN at one other k-point lined up the sheet and the film's middle by the potentials at their atoms. The insulator's edges are medians over 6 cells of the glass alone, which PET-MAD quenched and r²SCAN relaxed. They are from PBE0 with 1/ε∞ of exact exchange, in one snapshot of PET-MAD's zero-point and 300 K vibrations. The sheet is cut from the 2H crystal, as r²SCAN+rVV10 relaxes that. Its edges are the free sheet's in HSE06, each moved as spin–orbit coupling moves r²SCAN's. The code is our DFT code, but for the crystal, the spin–orbit shifts and the glass's ε∞, which are VASP's.", "check_against_measurements": {"summary": "This method failed its check, against 20 barriers for holes by photoemission on MoS₂ and WS₂ of one or more layers. A change of insulator was 1.31 eV off (root mean square), where 0.5 was allowed and predicting no change gives 1.28. The values were 1.0 eV off, and the worst, one each of TiO₂ and ZnO, 2.5 eV. Three changes of channel on silica were 0.95 eV off, against 0.57. Six conduction edges by internal photoemission were from 0.4 eV too low to 1.4 eV too high. These figures are from before hydrogen was tethered to the anions in the melt. The channel's gap, which the barrier for electrons subtracts, is unchecked, as are the density, the permittivity and the bonds.", "properties": {}}, "caveats": ["The barriers rest on the dipoles of the film's faces, which the potential and the assumed amount of hydrogen set, and the standard errors leave that out. The potential feels no long-range field, and nothing keeps a film unpolarised. So a stack's barriers are for the film's middle, between faces whose own can differ by 2 eV. An insulator that is grown on a sheet may meet it quite differently, and its screening of the sheet's gap isn't included.", "A stack has a gap if r²SCAN gives it over 0.3 eV at its one k-point. The others are averaged in, and the mean is unsound if they are the majority.", "By our own rule, a cell is partly crystallised if its cations' strongest Bragg peak is over half a perfect crystal's. Glassy ones have 0.15 to 0.4 of it, and some lie between.", "The hybrid's gaps of these glasses can miss those of real films by about 2 eV either way. Silica's is 9.9 eV against a measured 8.9 (Afanas'ev and Stesmans, 2000).", "The quick quench leaves defects in some films, such as molecules of water, or silicon with under four anions."], "caution": "Some of these results are doubtful; see the notes after them.", "this_stack": {"electron_barrier_ev": null, "hole_barrier_ev": null, "r2scan_gap_at_one_k_point_ev": 0.257}, "mean_of_all_stacks": {"electron_barrier_ev": null, "hole_barrier_ev": null, "percent_with_a_gap": 0.0}, "partly_crystallised": true, "strongest_bragg_peak_of_the_cations": 0.513, "closest_pair_across_without_hydrogen": {"atoms": "S–Sr", "angstrom": 2.86}, "hydrogens_on_no_anion": 0, "oxygens_with_two_or_more_hydrogens": 0, "quench_ps": 15.6, "structure_from_learned_potential": {"lattice_angstrom": [[10.97, 0.0, 0.0], [-5.485, 9.5, 0.0], [0.0, 0.0, 27.906]], "sites_fractional": [["W", 0.1655, 0.6683, 0.06], ["S", 0.8301, 0.3336, 0.0025], ["S", 0.8331, 0.3329, 0.1149], ["W", 0.33, 0.0005, 0.0619], ["S", 0.9981, 0.6675, 0.0036], ["S", 0.9981, 0.6668, 0.1152], ["W", 0.1629, 0.1674, 0.0603], ["S", 0.8325, 0.8355, 0.0043], ["S", 0.8301, 0.835, 0.1152], ["W", 0.3316, 0.5039, 0.0604], ["S", 0.9988, 0.1677, 0.0028], ["S", 0.9956, 0.1686, 0.1149], ["W", 0.4984, 0.8344, 0.0598], ["S", 0.1658, 0.503, 0.0031], ["S", 0.1629, 0.5013, 0.1161], ["W", 0.4966, 0.335, 0.062], ["S", 0.1665, 0.0028, 0.0044], ["S", 0.1611, 0.0001, 0.1169], ["W", 0.6625, 0.6669, 0.0599], ["S", 0.3298, 0.3359, 0.0055], ["S", 0.3289, 0.3356, 0.1174], ["W", 0.8309, 0.0023, 0.0592], ["S", 0.4977, 0.6682, 0.0029], ["S", 0.4989, 0.6695, 0.1167], ["W", 0.667, 0.1681, 0.06], ["S", 0.3322, 0.8372, 0.0043], ["S", 0.3316, 0.8336, 0.1169], ["W", 0.8311, 0.4987, 0.0597], ["S", 0.4967, 0.1674, 0.0075], ["S", 0.5013, 0.1689, 0.1172], ["W", 0.9986, 0.8347, 0.0599], ["S", 0.6619, 0.4961, 0.0049], ["S", 0.6657, 0.5025, 0.1167], ["W", 0.9981, 0.335, 0.0587], ["S", 0.6635, 0.0012, 0.0029], ["S", 0.6655, 0.0012, 0.1153], ["Sr", 0.9919, 0.3048, 0.7807], ["La", 0.2918, 0.2848, 0.6662], ["Sr", 0.7606, 0.1993, 0.246], ["N", 0.4761, 0.437, 0.3844], ["O", 0.6219, 0.3006, 0.3083], ["O", 0.7444, 0.4615, 0.6471], ["O", 0.0279, 0.1159, 0.7777], ["Sr", 0.4028, 0.233, 0.9178], ["Sr", 0.0297, 0.2059, 0.3167], ["O", 0.466, 0.7654, 0.5097], ["O", 0.0662, 0.752, 0.4976], ["O", 0.3279, 0.1028, 0.2175], ["O", 0.0799, 0.0732, 0.381], ["N", 0.0557, 0.1729, 0.6482], ["O", 0.288, 0.7509, 0.4233], ["N", 0.0295, 0.0936, 0.5199], ["Sr", 0.9185, 0.2986, 0.6479], ["Sr", 0.6172, 0.9505, 0.7163], ["Sr", 0.8611, 0.3163, 0.4956], ["Sr", 0.3153, 0.5938, 0.7518], ["Sr", 0.9749, 0.9497, 0.7158], ["Sr", 0.2043, 0.9927, 0.5406], ["N", 0.0058, 0.8094, 0.6382], ["O", 0.9098, 0.3631, 0.8572], ["O", 0.2774, 0.2941, 0.2838], ["O", 0.0478, 0.8083, 0.7684], ["La", 0.3953, 0.5288, 0.3053], ["Sr", 0.3788, 0.1903, 0.3413], ["Sr", 0.9497, 0.6117, 0.7071], ["Sr", 0.5449, 0.3388, 0.2292], ["O", 0.5701, 0.0576, 0.7888], ["La", 0.5432, 0.9284, 0.8579], ["N", 0.3566, 0.8184, 0.7086], ["Sr", 0.4212, 0.8586, 0.35], ["N", 0.5636, 0.435, 0.8662], ["Sr", 0.545, 0.6009, 0.5468], ["O", 0.0578, 0.7328, 0.2492], ["Sr", 0.2788, 0.2508, 0.7941], ["La", 0.2976, 0.9232, 0.7726], ["O", 0.0802, 0.4751, 0.7096], ["Sr", 0.9895, 0.6082, 0.8251], ["Sr", 0.758, 0.9532, 0.508], ["La", 0.4576, 0.6159, 0.4308], ["O", 0.3652, 0.4202, 0.4926], ["La", 0.0486, 0.5099, 0.2571], ["O", 0.3744, 0.4948, 0.6186], ["O", 0.3232, 0.1241, 0.7231], ["La", 0.7916, 0.904, 0.3894], ["Sr", 0.9589, 0.9231, 0.8316], ["Sr", 0.1289, 0.1631, 0.2124], ["Sr", 0.691, 0.8612, 0.2691], ["N", 0.7031, 0.4707, 0.535], ["Sr", 0.4978, 0.9861, 0.4671], ["La", 0.0423, 0.8733, 0.3088], ["N", 0.5746, 0.7383, 0.356], ["O", 0.9731, 0.3937, 0.3312], ["O", 0.6923, 0.7493, 0.4587], ["O", 0.0079, 0.2876, 0.237], ["O", 0.9415, 0.7317, 0.8813], ["Sr", 0.5419, 0.9276, 0.5929], ["N", 0.2196, 0.0692, 0.8631], ["O", 0.2687, 0.9394, 0.3217], ["La", 0.1572, 0.2242, 0.4517], ["O", 0.4512, 0.4572, 0.7316], ["Sr", 0.1721, 0.906, 0.418], ["N", 0.6874, 0.7976, 0.8475], ["Sr", 0.5209, 0.3236, 0.4588], ["O", 0.3048, 0.1034, 0.4687], ["La", 0.7277, 0.2189, 0.3708], ["Sr", 0.8542, 0.6847, 0.207], ["O", 0.7693, 0.0591, 0.3241], ["N", 0.3043, 0.7819, 0.8463], ["N", 0.9037, 0.7282, 0.3737], ["O", 0.2178, 0.429, 0.8145], ["N", 0.6976, 0.8258, 0.599], ["O", 0.0999, 0.4206, 0.4604], ["N", 0.0384, 0.4789, 0.5755], ["O", 0.6543, 0.1379, 0.6567], ["N", 0.8082, 0.4381, 0.221], ["La", 0.2168, 0.6598, 0.5109], ["O", 0.718, 0.7822, 0.7308], ["Sr", 0.2702, 0.946, 0.6519], ["Sr", 0.6344, 0.6347, 0.6605], ["O", 0.9381, 0.9503, 0.254], ["Sr", 0.7226, 0.6604, 0.9157], ["O", 0.2875, 0.8217, 0.5799], ["N", 0.7636, 0.4689, 0.7699], ["O", 0.5494, 0.1209, 0.903], ["Sr", 0.8327, 0.6384, 0.4615], ["O", 0.5662, 0.9621, 0.2257], ["N", 0.5574, 0.71, 0.8548], ["Sr", 0.3081, 0.5641, 0.8815], ["O", 0.364, 0.1748, 0.6065], ["Sr", 0.3087, 0.8727, 0.2383], ["La", 0.6411, 0.5864, 0.7861], ["La", 0.6915, 0.535, 0.3415], ["Sr", 0.67, 0.2853, 0.832], ["O", 0.7509, 0.0716, 0.436], ["Sr", 0.0471, 0.546, 0.3966], ["Sr", 0.5976, 0.2825, 0.7111], ["N", 0.6161, 0.5933, 0.2591], ["O", 0.498, 0.0925, 0.3939], ["La", 0.6061, 0.2794, 0.5873], ["Sr", 0.177, 0.8535, 0.9096], ["La", 0.9378, 0.9662, 0.6009], ["O", 0.2959, 0.6645, 0.2843], ["Sr", 0.2407, 0.6202, 0.6386], ["O", 0.6435, 0.1239, 0.5363], ["O", 0.7898, 0.4123, 0.4245], ["La", 0.9192, 0.6132, 0.5812], ["Sr", 0.1742, 0.3373, 0.5597], ["H", 0.5699, 0.9511, 0.1914], ["H", 0.8429, 0.4396, 0.1867], ["H", 0.3362, 0.0887, 0.1837], ["H", 0.5731, 0.5941, 0.2261], ["H", 0.1658, 0.1186, 0.8757], ["H", 0.6286, 0.4187, 0.8892], ["H", 0.594, 0.1346, 0.934], ["H", 0.9259, 0.3377, 0.8886]]}, "structure_after_r2scan": {"lattice_angstrom": [[10.97, 0.0, 0.0], [-5.485, 9.5, 0.0], [0.0, 0.0, 27.906]], "sites_fractional": [["W", 0.1145, 0.6282, 0.0584], ["S", 0.7821, 0.2992, 0.0007], ["S", 0.7818, 0.2965, 0.1151], ["W", 0.2603, 0.9585, 0.0602], ["S", 0.9487, 0.63, 0.0025], ["S", 0.9507, 0.629, 0.1142], ["W", 0.1084, 0.1169, 0.0596], ["S", 0.7802, 0.7981, 0.0057], ["S", 0.7771, 0.7945, 0.1141], ["W", 0.2883, 0.4848, 0.0585], ["S", 0.9473, 0.1303, 0.0034], ["S", 0.9456, 0.1323, 0.1146], ["W", 0.4449, 0.7775, 0.0583], ["S", 0.1128, 0.4648, 0.0007], ["S", 0.1125, 0.4645, 0.1156], ["W", 0.4457, 0.2981, 0.0596], ["S", 0.1084, 0.9622, 0.9986], ["S", 0.107, 0.9609, 0.1216], ["W", 0.5954, 0.6305, 0.059], ["S", 0.2744, 0.2985, 0.0048], ["S", 0.2772, 0.3015, 0.1134], ["W", 0.7797, 0.9658, 0.0591], ["S", 0.4455, 0.6285, 0.9942], ["S", 0.4447, 0.6291, 0.1219], ["W", 0.6193, 0.1361, 0.0582], ["S", 0.2825, 0.7993, 0.0034], ["S", 0.2829, 0.7972, 0.115], ["W", 0.785, 0.4627, 0.059], ["S", 0.4391, 0.1237, 0.0064], ["S", 0.4462, 0.1278, 0.1132], ["W", 0.9599, 0.803, 0.0596], ["S", 0.6143, 0.4665, 0.0044], ["S", 0.6148, 0.4675, 0.1143], ["W", 0.9463, 0.3, 0.0582], ["S", 0.6109, 0.9613, 0.0027], ["S", 0.6086, 0.9613, 0.1129], ["Sr", 0.0194, 0.3205, 0.7769], ["La", 0.3092, 0.292, 0.6664], ["Sr", 0.7593, 0.2155, 0.2517], ["N", 0.4879, 0.442, 0.3889], ["O", 0.6258, 0.31, 0.3084], ["O", 0.7671, 0.4731, 0.6482], ["O", 0.0498, 0.1268, 0.7777], ["Sr", 0.4323, 0.2743, 0.9194], ["Sr", 0.0336, 0.215, 0.3166], ["O", 0.4817, 0.7812, 0.5129], ["O", 0.0795, 0.7618, 0.4963], ["O", 0.3246, 0.1135, 0.2164], ["O", 0.0931, 0.0843, 0.3799], ["N", 0.0725, 0.1793, 0.6515], ["O", 0.3037, 0.7641, 0.4235], ["N", 0.0413, 0.1066, 0.5205], ["Sr", 0.9384, 0.3109, 0.647], ["Sr", 0.6487, 0.9616, 0.713], ["Sr", 0.8815, 0.3227, 0.4961], ["Sr", 0.3505, 0.6014, 0.7456], ["Sr", 0.9946, 0.9546, 0.7168], ["Sr", 0.2136, 0.0025, 0.5402], ["N", 0.0214, 0.8213, 0.6395], ["O", 0.9578, 0.3849, 0.8586], ["O", 0.2866, 0.3099, 0.2829], ["O", 0.0737, 0.8203, 0.7694], ["La", 0.4032, 0.5459, 0.3029], ["Sr", 0.3845, 0.2022, 0.3434], ["Sr", 0.9704, 0.6195, 0.7069], ["Sr", 0.5416, 0.3493, 0.2306], ["O", 0.5962, 0.0598, 0.7892], ["La", 0.5661, 0.9331, 0.8583], ["N", 0.3862, 0.83, 0.7051], ["Sr", 0.4377, 0.8773, 0.3504], ["N", 0.6273, 0.4502, 0.8696], ["Sr", 0.5606, 0.6172, 0.5486], ["O", 0.0582, 0.7409, 0.2495], ["Sr", 0.2985, 0.2567, 0.7921], ["La", 0.3295, 0.9295, 0.7678], ["O", 0.1073, 0.4903, 0.7078], ["Sr", 0.0276, 0.6272, 0.8254], ["Sr", 0.7695, 0.9619, 0.5086], ["La", 0.4665, 0.6216, 0.4311], ["O", 0.3805, 0.4337, 0.4955], ["La", 0.0529, 0.5199, 0.2567], ["O", 0.3916, 0.5059, 0.6218], ["O", 0.3454, 0.1296, 0.7233], ["La", 0.8, 0.9146, 0.3895], ["Sr", 0.9873, 0.9399, 0.833], ["Sr", 0.1269, 0.1731, 0.2123], ["Sr", 0.6973, 0.8761, 0.269], ["N", 0.7162, 0.4912, 0.5384], ["Sr", 0.5093, 0.9966, 0.4684], ["La", 0.05, 0.8855, 0.3102], ["N", 0.5848, 0.7446, 0.3548], ["O", 0.9764, 0.4046, 0.3301], ["O", 0.7014, 0.7592, 0.4586], ["O", 0.0082, 0.297, 0.2369], ["O", 0.9942, 0.761, 0.8816], ["Sr", 0.555, 0.9427, 0.5937], ["N", 0.2367, 0.1108, 0.8697], ["O", 0.277, 0.9485, 0.322], ["La", 0.17, 0.2349, 0.4516], ["O", 0.4816, 0.4594, 0.7323], ["Sr", 0.1851, 0.9177, 0.4177], ["N", 0.7017, 0.7891, 0.852], ["Sr", 0.5321, 0.3337, 0.4621], ["O", 0.3141, 0.1138, 0.4693], ["La", 0.7343, 0.2336, 0.3731], ["Sr", 0.8571, 0.6933, 0.2069], ["O", 0.7699, 0.0702, 0.3262], ["N", 0.3305, 0.7915, 0.8438], ["N", 0.9086, 0.736, 0.3736], ["O", 0.2479, 0.4444, 0.8097], ["N", 0.7097, 0.8413, 0.6044], ["O", 0.1182, 0.4328, 0.4572], ["N", 0.0553, 0.4868, 0.5745], ["O", 0.6778, 0.1508, 0.6576], ["N", 0.8054, 0.4461, 0.2177], ["La", 0.233, 0.6724, 0.5098], ["O", 0.7381, 0.7835, 0.7354], ["Sr", 0.2851, 0.9567, 0.6508], ["Sr", 0.6569, 0.642, 0.662], ["O", 0.9463, 0.9735, 0.2593], ["Sr", 0.7791, 0.6637, 0.9176], ["O", 0.2972, 0.8328, 0.5791], ["N", 0.7937, 0.4674, 0.7708], ["O", 0.5315, 0.1122, 0.9011], ["Sr", 0.8429, 0.6473, 0.4614], ["O", 0.5703, 0.9805, 0.2279], ["N", 0.5733, 0.7083, 0.8549], ["Sr", 0.3075, 0.5707, 0.8786], ["O", 0.3767, 0.1841, 0.606], ["Sr", 0.3099, 0.8855, 0.2387], ["La", 0.6695, 0.5833, 0.7885], ["La", 0.6932, 0.5517, 0.3416], ["Sr", 0.7097, 0.2902, 0.8343], ["O", 0.7583, 0.0798, 0.4368], ["Sr", 0.0592, 0.5584, 0.3962], ["Sr", 0.618, 0.2909, 0.7111], ["N", 0.619, 0.6081, 0.2549], ["O", 0.5046, 0.103, 0.3954], ["La", 0.6231, 0.2956, 0.5873], ["Sr", 0.2339, 0.9036, 0.9058], ["La", 0.9513, 0.9775, 0.6026], ["O", 0.2977, 0.6736, 0.2832], ["Sr", 0.2608, 0.6336, 0.6364], ["O", 0.6567, 0.1393, 0.5364], ["O", 0.8089, 0.421, 0.4286], ["La", 0.9382, 0.6261, 0.5816], ["Sr", 0.1961, 0.3482, 0.5602], ["H", 0.5737, 0.9681, 0.1936], ["H", 0.8527, 0.4473, 0.1856], ["H", 0.3384, 0.1012, 0.1829], ["H", 0.5777, 0.6131, 0.2218], ["H", 0.1792, 0.1588, 0.8788], ["H", 0.6736, 0.4188, 0.8959], ["H", 0.5722, 0.1178, 0.9325], ["H", 0.9638, 0.3516, 0.8899]]}, "definitions": "The barrier for holes is the channel's valence edge less the insulator's, and that for electrons is the insulator's conduction edge less the channel's. By our own rule, the glass's valence edge passes over one filled level for every 20 anions, which in oxides usually puts it 0.2 to 0.7 eV under the highest, and with nitrogen can put it further. Its conduction edge passes over up to as many empty levels that are spread over fewer than ten atoms.", "notes_on_the_results": {"caveats": ["Half or more of this design's stacks partly crystallised, so its mean barriers aren't those of a wholly amorphous insulator."], "why_null": "Most of this design's stacks have no gap, so charge can cross their interfaces and pin the line-up. The mean barriers are left null, as are those of each stack with no gap."}, "run_times": ["r²SCAN and HSE06 on the channel in our DFT code, 2 runs (3 to 12 atoms): 22 to 28 s each on 16 vCPUs (AMD EPYC, Intel Xeon).", "melt, quench and vibrations of the glass with PET-MAD, 6 runs (100 atoms): 1,282 to 2,159 s each on 4 vCPUs (AMD EPYC).", "r²SCAN relaxation of the glass in our DFT code, 6 runs (100 atoms): 199 to 1,052 s each on 16 vCPUs (AMD EPYC, Intel Xeon).", "levels of the glass in our DFT code, once with HSE06 and twice with dielectric-dependent PBE0, 6 runs (100 atoms): 358 to 987 s each on 16 vCPUs (AMD EPYC, Intel Xeon).", "melt and quench of the film with PET-MAD, 16 runs (119 atoms): 1,651 to 2,405 s each on 4 vCPUs (AMD EPYC).", "relaxation of the sheet on the film with PET-MAD and D3, 16 runs (155 atoms): 292 to 1,172 s each on 4 vCPUs (AMD EPYC).", "r²SCAN+rVV10 relaxation of the stack in our DFT code, 16 runs (155 atoms): 101 to 219 s each on 16 vCPUs (AMD EPYC, Intel Xeon)."]}